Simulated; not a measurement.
{"formula": "PbSnS2", "space_group": "Pmc2_1", "property": "relaxed structure and formation energy", "method": {"name": "r²SCAN+rVV10", "program": "dft", "known_error": "On layered crystals in our tests, it missed measured formation enthalpies by 0.08 eV per atom and volumes by 1.9% on average. Its competing phases and elements may have used any of our builds. Put on one zero, their energies agreed within 0.13 meV per atom in nine of ten, but about one magnetic run in fifty ended in another state."}, "notes": ["A learned potential took the relaxation's first steps, and DFT finished it. No distortion of lower symmetry was looked for, except any that an order of spins or orbitals brings, so the crystal may be unstable against one.", "The values with spin–orbit coupling rest on a further run, with no atom moved. All the others leave it out. In our tests on four compounds of Pb, formation energies lay 0.12 eV per atom below measured enthalpies on average without the coupling, and 0.03 below with it.", "The hull is built from a list of measured and predicted phases of these elements, in the same method. Most of those were relaxed by a learned potential and then loosely by DFT, which in a few left the potential's cell as it was.", "Without spin–orbit coupling, which lowers free atoms of Tl, Pb, Bi and Po, the cohesive energy is too high.", "A label such as S1 counts that element's sites, in the structure's order.", "The formation energy is relative to fcc Pb, grey Sn and orthorhombic S₈.", "The relaxed crystal is itself among the listed phases, one from the Materials Project.", "Without spin–orbit coupling, the gap in r²SCAN+rVV10 of a compound of Pb, Bi or Po can be far wider than the real one, as it is in PbTe and Bi₂Te₃.", "With spin–orbit coupling a gap in r²SCAN+rVV10 is usually too narrow, so it needn't be nearer the real one than the gap without."], "structure": {"cell": {"a": 4.054, "b": 4.346, "c": 11.448}, "sites": [["Pb", "2a", 0, 0.1352, 0], ["Sn", "2b", 0.5, 0.3781, 0.2399], ["S", "2a", 0, 0.2323, 0.7568], ["S", "2b", 0.5, 0.2966, 0.461]], "relaxed_in": "r²SCAN+rVV10", "before_relaxation": {"source": "a calculated one from the Materials Project", "space_group": "Pmc2_1", "cell": {"a": 4.1, "b": 4.425, "c": 11.702}, "sites": [["Pb", "2a", 0, 0.1399, 0], ["Sn", "2b", 0.5, 0.3701, 0.2445], ["S", "2a", 0, 0.242, 0.7621], ["S", "2b", 0.5, 0.2863, 0.4634]]}}, "values": {"formation_energy_eV_per_atom": -0.598, "energy_above_hull_meV_per_atom": 0, "cohesive_energy_eV_per_atom": 3.78, "band_gap_eV": 0.99, "gap_is_direct": false, "least_direct_gap_eV": 1.35, "density_g_per_cm3": 6.42, "volume_Å3_per_atom": 25.21, "magnetic_order": "none", "formation_energy_with_spin_orbit_eV_per_atom": -0.538, "band_gap_with_spin_orbit_eV": 0.62, "least_direct_gap_with_spin_orbit_eV": 0.95, "dimensions_of_bonding": 2, "is_polar": true, "nearest_neighbours_Å": {"Sn–S": 2.56, "Pb–S": 2.8}, "neighbours": {"Pb": "6 S (3 at 2.80 to 2.82 and 3 at 3.23 to 3.35 Å) and 2 Sn at 3.57 Å", "Sn": "3 S (1 at 2.56 and 2 at 2.65 Å) and 2 Pb at 3.57 Å [SnS₃, with angles of 91 and 100°]", "S1": "2 Sn at 2.65 Å and 2 Pb at 2.82 and 3.35 Å", "S2": "1 Sn at 2.56 Å and 4 Pb (2 at 2.80 and 2 at 3.23 Å)"}, "lowest_mixture_of_other_formulas": [{"formula": "PbS", "space_group": "Fm-3m", "share_of_atoms": 0.5, "formation_energy_eV_per_atom": -0.671, "structure_is_from": "the Materials Project"}, {"formula": "SnS", "space_group": "Pnma", "share_of_atoms": 0.5, "formation_energy_eV_per_atom": -0.522, "structure_is_from": "the Materials Project"}], "energy_above_that_mixture_meV_per_atom": -2}, "measured": ["Measured on PbSnS2 (teallite, Pnma): density 6.36 g/cm³ (measured specific gravity).", "Measured on PbSnS2 (teallite, Pnma): density 6.36 g/cm³.", "Measured on PbSnS2 (teallite, Pnma): density 6.501 g/cm³.", "Measured on PbSnS2 (Pnma): optical gap 1.05 eV."], "notes_on_the_results": {"notes": ["Through its 6 S, Pb shares edges with 4 Pb and 2 Sn, and corners with 6 Pb (Pb–S–Pb 143 to 161°) and 4 Sn. Through its 3 S, Sn shares edges with 2 Pb, and corners with 4 Pb and 2 Sn (Sn–S–Sn 100°).", "The strongest bonds, judged by their lengths, form layers, and the shortest contact between those is Pb–S at 3.35 Å.", "Learned potentials relaxed some other structures of this formula and put them higher, and DFT didn't calculate them, so one may still be lower. The nearest are in space groups R-3m and P1, and are estimated to lie about 45 and 75 meV per atom higher.", "No moments survive from a start with parallel spins.", "The band gap is indirect, from the zone-boundary point k = (0, 0.5, 0) to a point near k = (0.35, 0, 0). The least direct gap lies at a point near k = (0.34, 0, 0). Here k is in the reciprocal axes of the conventional cell."]}, "run_times": {"relaxation_and_ground_state": ["r²SCAN+rVV10 single point, 2 runs (8 atoms): 4 s (32 k-points) and 8 s (50 k-points, spin-polarised) on 4 vCPUs (AMD EPYC 9R45).", "r²SCAN+rVV10 relaxation, 2 runs (8 atoms): 18 s (50 k-points, 9 steps) and 29 s (196 k-points, 6 steps) on 4 vCPUs.", "r²SCAN+rVV10 single point with band energies, 3 runs (8 atoms, 50 k-points): from 12 s (bands at 91 k-points) to 16 s (bands at 49 k-points) on 4 vCPUs (Intel Xeon 6975P-C), summing to 40 s.", "r²SCAN+rVV10+SOC single point with band energies (8 atoms, 32 k-points, bands at 15 k-points): 22 s on 4 vCPUs (Intel Xeon Platinum 8488C).", "r²SCAN+rVV10+SOC single point with band energies (8 atoms, 32 k-points, with a search for the band edges over many further k-points): 14 s on 16 vCPUs (AMD EPYC).", "Together these used 12 vCPU-minutes."]}}